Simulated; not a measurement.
{"formula": "Rb2Pb2Te2Se", "space_group": "C2/m", "property": "electric field gradients and quadrupole couplings", "method": {"name": "r²SCAN+rVV10", "program": "dft", "known_error": "In our tests on 74 crystals, 83 quadrupole couplings of various elements lay typically 10% from the measured ones, and within 25% four times in five, though small ones can be far off."}, "notes": ["The gradients are for atoms at rest. Vzz is the tensor's principal value of largest size. A coupling is the size of eQVzz/h, for the isotope's tabulated quadrupole moment Q (Stone, IAEA, INDC(NDS)-0833, 2021).", "Spin–orbit coupling is left out, which can move the gradients at and beside Pb and Te. In our tests it moved some heavy elements' by next to nothing, and Bi's in Bi₂Se₃ by over half.", "We haven't compared a gradient at Pb with measurement, so the known error doesn't cover it.", "The remaining notes are on the crystal's structure and ground state.", "Without spin–orbit coupling, the gap in r²SCAN+rVV10 of a compound of Pb, Bi or Po can be far wider than the real one, as it is in PbTe and Bi₂Te₃.", "With spin–orbit coupling a gap in r²SCAN+rVV10 is usually too narrow, so it needn't be nearer the real one than the gap without."], "structure": {"cell": {"a": 16.244, "b": 4.899, "c": 8.491, "beta": 119.54}, "sites": [["Rb", "4i", 0.4627, 0, 0.2376], ["Pb", "4i", 0.1949, 0, 0.2832], ["Te", "4i", 0.1583, 0, 0.6023], ["Se", "2a", 0, 0, 0]], "relaxed_in": "r²SCAN+rVV10", "starting_structure": "a calculated one from the Alexandria database"}, "values": {"sites": {"Rb": {"Vzz_1e21_V_per_m2": 4.9, "asymmetry": 0.47, "Vzz_axis": "at 84° to its shortest bond (to Se)", "isotope": "87Rb", "quadrupole_coupling_size_MHz": 15.8, "highest_NQR_line_MHz": 8.19}, "Pb": {"Vzz_1e21_V_per_m2": 13.4, "asymmetry": 0.62}, "Te": {"Vzz_1e21_V_per_m2": 14.0, "asymmetry": 0.35}, "Se": {"Vzz_1e21_V_per_m2": 19.4, "asymmetry": 0.32}}}, "ground_state": {"method": "r²SCAN+rVV10", "program": "dft", "energy_above_hull_meV_per_atom": 76, "magnetic_order": "none"}, "run_times": {"this_property": ["r²SCAN+rVV10 single point with electric field gradients (7 atoms, 135 k-points): 28 s on 4 vCPUs (Intel Xeon)."]}}